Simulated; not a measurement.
{"formula": "ZrO2", "space_group": "Fm-3m", "property": "the optical frequencies, with the atoms that move in each", "method": {"name": "lattice dynamics at Γ, starting from the crystal as relaxed in revPBE", "program": "our DFT code", "run_in": "revPBE", "as_run": ["Our DFT code calculated the vibrations at Γ by perturbation theory in revPBE, for the relaxed crystal."], "in_general": "The harmonic frequencies at the zone centre of the primitive cell are calculated in the ground state's own method and magnetic order, for a metal or an insulator. They leave out the longitudinal shift, anharmonicity and the rest of the zone, so they can't show that a crystal is stable. Against 15 or more crystals' measurements, r²SCAN's and HSE06's highest frequency was typically 2 or 3% off, more if soft. Our DFT code gives the force constants, or VASP the forces on displaced atoms, from which our own scripts take them. The scripts impose the crystal's symmetry and the acoustic sum rule, and find the modes.", "caveats": ["Pure ZrO₂ is cubic only when very hot. Cubic crystals measured at room temperature usually hold Y or Ca, with O vacancies. This is the pure oxide."]}, "notes": ["Our DFT code calculated the vibrations at Γ by perturbation theory in revPBE, for the relaxed crystal."], "values": {"lowest_optical_vibration_at_Γ_in_cm⁻¹": 203, "highest_vibration_at_Γ_without_the_longitudinal_shift_in_cm⁻¹": 540}, "structure": {"cell": {"a": 5.14}, "sites": [["Zr", "4a", 0, 0, 0], ["O", "8c", 0.25, 0.25, 0.25]], "relaxed_in": "revPBE", "starting_structure": "a measured one from the Crystallography Open Database"}, "notes_on_the_results": {"notes": ["Optical vibrations at Γ in cm⁻¹, each with the element that has the largest share of its kinetic energy: 203 (×3, 74% O), 540 (×3, 100% O). In a polar crystal these are the transverse frequencies.", "Each element's frequency in cm⁻¹, if one of its atoms moved in every primitive cell, all in step, with the other atoms held, as a root mean square over sites and directions: Zr 103 and O 401. That leaves out the forces between an atom and its own copies, the nearest 3.6 Å away, so an atom that moved alone could be far faster. The root mean square of all the frequencies at Γ, with the three acoustic ones as zero, is 333 cm⁻¹."]}, "run_times": {"this_calculation": ["Our DFT code, revPBE DFPT Γ-point phonons with their ground state (3 atoms, 7×7×7 k-mesh): 7 s on 4 vCPUs (Intel Xeon)."]}}